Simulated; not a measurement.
{"formula": "NiPt2O6", "space_group": "P-31m", "property": "lattice thermal conductivity", "of": {"temperature_K": 600}, "method": {"name": "the phonons' Boltzmann equation with three-phonon, four-phonon and isotope scattering but none by electrons or spins, and wave-like tunnelling between branches, on forces from r²SCAN+U", "program": "The DFT code, phono3py 4.13 and FourPhonon 1.3, with our own scripts for the force constants", "known_error": "In our test on six metals, against the lattice's part in published calculations that have the electrons' scattering, three came within 15% and three were about 2 to 4 times too high, and four carbides and nitrides that we checked for their high values were 4 to 9 times too high."}, "notes": ["The crystal is taken as perfectly ordered, and any mixing of its elements on one kind of site, as in a solid solution, would usually lower the conductivity, and greatly if their masses differ widely.", "The conductivity is a mean over directions, for the perfect lattice as it is at 0 K, whether or not that survives to this temperature.", "The force constants were fitted to the forces in 100 randomly displaced supercells, without the long-range forces of Born charges, which need a gap.", "The forces are those of the ferromagnetic state that was calculated, at 0 K. Heat that the spins carry is left out, and so is their scattering of phonons. That scattering would lower the lattice's part, above all where the spins are disordered.", "The strongest bonds set the cubic forces' share, which says little of a loosely held atom.", "The carriers' medians are weighted by the heat that each mode carries, and that of the free path needn't be the product of the other two. These medians follow whichever modes still carry the heat, so more scattering can raise them.", "The carriers' speed along a direction is only its part that way, and the figures that name no direction are of the mean.", "Branches are counted from the lowest at each wavevector.", "The phonons' mesh has 1,053 wavevectors, and a listed mode's share of the heat is that of all its equivalent wavevectors together. The modes nearest Γ also stand for the longer waves that the mesh misses, so their shares, and those of the lowest frequencies, depend on the mesh.", "Tunnelling between branches is in the conductivity, and is left out of the shares of the heat and of the medians.", "The heat capacity and the diffusivity too are the vibrations' alone.", "The supercells' electrons are smeared by 0.2 eV, which weakens any anomaly that comes from the Fermi surface.", "Wavevectors q are in the reciprocal axes of the conventional cell.", "The values leave out spin–orbit coupling.", "The remaining notes are on the crystal's structure and ground state.", "r²SCAN+U can choose the wrong magnetic order, or give one to a crystal that really has none."], "caution": "Some of these results are doubtful; see the notes after them.", "structure": {"cell": {"a": 5.139, "c": 4.208}, "sites": [["Ni", "1a", 0, 0, 0], ["Pt", "2d", "1/3", "2/3", 0.5], ["O", "6k", 0.346, 0, 0.2518]], "relaxed_in": "r²SCAN+U (U = 2.4 eV on Ni)", "starting_structure": "a calculated one from the Alexandria database"}, "values": {"conductivity_W_per_m_K": 9.3, "conductivity_by_axis_W_per_m_K": {"a": 12, "b": 12, "c": 5.0}, "isotopically_pure_conductivity_W_per_m_K": 9.4, "conductivity_in_100_nm_grains_W_per_m_K": 7.1, "conductivity_by_axis_within_one_100_nm_grain_W_per_m_K": {"a": 8.8, "b": 8.8, "c": 3.7}, "frequency_below_which_heat_is_carried_in_100_nm_grains_cm-1": {"50%": 98, "90%": 206}, "percent_of_heat_by_the_lowest_three_branches_in_100_nm_grains": 70, "lattice_thermal_diffusivity_mm2_per_s": 2.6, "isochoric_heat_capacity_MJ_per_m3_K": 3.56, "heat_carriers": {"median_free_path_nm": 24, "median_speed_km_per_s": 2.4, "median_lifetime_ps": 9.5, "percent_of_heat_capacity_that_carries_half_the_heat": 2.7}, "heat_carriers_along_the_best_direction": {"median_speed_km_per_s": 1.9, "median_lifetime_ps": 9.5, "percent_of_heat_capacity_that_carries_half_the_heat": 1.7}, "heat_carriers_along_the_worst_direction": {"median_speed_km_per_s": 1.5, "median_lifetime_ps": 9.5, "percent_of_heat_capacity_that_carries_half_the_heat": 0.96}, "frequency_below_which_heat_is_carried_cm-1": {"50%": 90, "90%": 177}, "percent_of_heat_by_frequency_cm-1": {"0 to 50": 19, "50 to 100": 40, "100 to 150": 24, "150 to 200": 9, "200 to 250": 2, "250 to 300": 1, "over 300": 4}, "percent_of_heat_by_branch": {"1": 20, "2": 26, "3": 29, "4": 10, "5": 3, "6": 1, "7 to 27": 9}, "modes_that_carry_the_most_heat": [{"branch": 3, "at": "q = (1/9, 0, 0)", "equivalent_wavevectors": 6, "frequency_cm-1": 48, "speed_km_per_s": 5.7, "lifetime_ps": 23, "percent_of_heat": 4.0}, {"branch": 3, "at": "q = (0, 0, 1/13)", "equivalent_wavevectors": 2, "frequency_cm-1": 26, "speed_km_per_s": 4.2, "lifetime_ps": 110, "percent_of_heat": 2.5}, {"branch": 3, "at": "q = (1/9, 0, 1/13)", "equivalent_wavevectors": 12, "frequency_cm-1": 56, "speed_km_per_s": 5.3, "lifetime_ps": 9.5, "percent_of_heat": 2.4}, {"branch": 2, "at": "q = (1/9, 0, 0)", "equivalent_wavevectors": 6, "frequency_cm-1": 28, "speed_km_per_s": 3.4, "lifetime_ps": 31, "percent_of_heat": 1.9}, {"branch": 1, "at": "q = (1/9, 0, 1/13)", "equivalent_wavevectors": 12, "frequency_cm-1": 25, "speed_km_per_s": 2.6, "lifetime_ps": 32, "percent_of_heat": 1.9}, {"branch": 2, "at": "q = (1/9, 0, 1/13)", "equivalent_wavevectors": 12, "frequency_cm-1": 29, "speed_km_per_s": 3.3, "lifetime_ps": 20, "percent_of_heat": 1.9}, {"branch": 3, "at": "q = (1/9, 1/9, 0)", "equivalent_wavevectors": 6, "frequency_cm-1": 82, "speed_km_per_s": 5.3, "lifetime_ps": 13, "percent_of_heat": 1.3}, {"branch": 3, "at": "q = (1/9, 0, 2/13)", "equivalent_wavevectors": 12, "frequency_cm-1": 71, "speed_km_per_s": 4.5, "lifetime_ps": 8.7, "percent_of_heat": 1.2}], "heat_capacity_weighted_anharmonic_linewidth_percent_of_frequency": 1.5, "cubic_forces_at_classical_thermal_displacements_percent_of_harmonic": 18, "four_phonon_percent_of_heat_carrying_phonons_scattering": 11, "tunnelling_percent_of_conductivity": 3}, "ground_state": {"method": "r²SCAN+U", "program": "dft", "energy_above_hull_meV_per_atom": 77, "magnetic_order": "ferromagnetic"}, "notes_on_the_results": {"notes": ["Its phonons live so long that scattering by electrons, which is left out, may well dominate. So the conductivity may be several times too high, and fall too fast with temperature.", "In r²SCAN+U the crystal has no gap, or one of under 0.1 eV. Heat that electrons carry, which is most of a good metal's, is left out, and so is their scattering of phonons. In our test, InAs, InSb and black phosphorus, whose calculated gaps are under 0.1 eV, came within 13% of their measured conductivities. Cu, TiC and θ-TaN came within 15% of the lattice's part in published calculations that have that scattering, but W was 4 times as high. Al was about 2 to 3.5 times as high as published even without it. TiN, HfN, TaC and NbC, which were checked for their high values, were 4 to 9 times as high as published lattice parts.", "The conductivity would be 13% higher without four-phonon scattering, and unchanged in the relaxation-time approximation.", "Our own correction for the longest sound waves, which phono3py's mesh samples poorly, gives 7% of the conductivity.", "The grains' walls are taken to scatter every phonon. The conductivity in grains includes 0.29 W/(m K) of tunnelling, which was calculated again with the walls' scattering added to the modes' widths. The values by axis within one grain include tunnelling.", "Tunnelling isn't calculated again for the mean values without four-phonon scattering and with one isotope of each element, but is held at 0.29 W/(m K).", "By the fitted force constants, the lowest optical mode at Γ is 169 cm⁻¹, moving the atoms mostly along c, with 94% of its kinetic energy on Pt; and the lowest mode of the waves that double the cell, at A, is 75 cm⁻¹, moving the atoms mostly perpendicular to c, with 85% of its kinetic energy on Pt and 15% on O. A mode can be low because its atoms are heavy, so these shares needn't show which atom is held most loosely.", "A separate calculation of its harmonic spectrum, by frozen waves, found no imaginary mode at its own wavevectors.", "The remaining notes are on the crystal's structure and ground state.", "The Ni ions lie on a symmetry axis and, by a rough count from the net moment, may have their d level partly filled. Uniform strains that split it led to no clearly lower state, but no run started from a Jahn–Teller distortion that alternates from ion to ion. So r²SCAN+U could have missed a gap that needs such a distortion, or an order of the orbitals or charges.", "The crystal comes out as a metal with its U, which suits insulators: a U favours moments, and an order of charges or orbitals that would open a gap can be missed.", "Spin–orbit coupling takes the ground state's density of states at the Fermi level from 0.32 to 0.40 per eV per atom."]}, "run_times": {"this_property": ["Drawing of randomly displaced supercells: 1 s on 4 vCPUs (AMD EPYC).", "r²SCAN+U single point, 104 runs (spin-polarised): from 21 s (27 atoms, 60 k-points) to 2.4 min (45 atoms, 112 k-points) on 16 vCPUs (AMD EPYC), summing to 89 min.", "phono3py and FourPhonon, phonon Boltzmann transport with three-phonon scattering and randomly sampled four-phonon processes, after a fit of force constants to given forces (9 atoms, 1,053 three-phonon q-points): 3.9 min on 16 vCPUs (AMD EPYC).", "Together these used 25 vCPU-hours."]}}